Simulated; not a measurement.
{"formula": "C2H6N4NaO4P", "space_group": "C2/c", "property": "Seebeck coefficient against doping and temperature", "of": {"carriers": "electrons"}, "method": {"name": "Boltzmann equation at a constant relaxation time, on HSE06's bands with spin–orbit coupling, as our own script fitted them to its levels and r²SCAN's", "program": "The DFT code and BoltzTraP2 26.3.1", "known_error": "In our only tests with gaps over 1 eV in r²SCAN, on three oxides and TiCoSb, whose gaps reach 2.2 eV, it fell short of all 14 measured coefficients, typically by a third."}, "notes": ["BoltzTraP2 interpolated the bands from 94 k-points that symmetry leaves distinct, and misses further points near the edges by about 1 meV.", "Each mass is that of one parabolic band with as many electrons and the same conductivity or Seebeck coefficient.", "The values without an axis are for grains of all orientations side by side. In so low a symmetry the axes are the conductivity's principal ones, which are found anew at each doping and temperature.", "While one sign of carrier conducts, the coefficient depends on how the relaxation time changes with energy, and not on its length. The second set of values has scattering in proportion to the density of states, which in doped crystals missed measurements by more, nearly always falling short, and sometimes had the wrong sign.", "The highest power factor is sought among the dopings of 10¹⁷ to 10²¹ per cm³ that give the coefficient the carriers' own sign, and leave the Fermi level within 0.5 eV of the gap.", "Doping only moves the Fermi level in the static crystal's bands, which is crude at 10²¹ per cm³. Phonon drag and polarons are left out, and whether the crystal can be so doped or so heated isn't calculated.", "The remaining notes are on the crystal's structure and ground state.", "The gap in r²SCAN+rVV10 is typically 20 to 30% too narrow, by our tests."], "structure": {"cell": {"a": 8.87, "b": 11.625, "c": 6.766, "beta": 103.74}, "sites": [["Na", "4a", 0, 0, 0], ["C", "8f", 0.2068, 0.403, 0.1336], ["P", "4e", 0, 0.2545, 0.25], ["O", "8f", 0.0204, 0.1937, 0.4485], ["O", "8f", 0.1949, 0.0183, 0.816], ["N", "8f", 0.1457, 0.3758, 0.9388], ["N", "8f", 0.1562, 0.3427, 0.2796], ["H", "8f", 0.0852, 0.3012, 0.9098], ["H", "8f", 0.1931, 0.4138, 0.8329], ["H", "8f", 0.2187, 0.3598, 0.4227]], "relaxed_in": "r²SCAN+rVV10", "starting_structure": "a calculated one from the Materials Project"}, "values": {"net_doping_per_cm3": [1e+18, 1e+19, 1e+20, 1e+21], "seebeck_coefficient_microvolt_per_K": {"300 K": [-584, -386, -193, -47], "600 K": [-659, -461, -265, -87], "900 K": [-701, -503, -305, -118]}, "seebeck_coefficient_with_scattering_by_density_of_states_microvolt_per_K": {"300 K": [-551, -353, -163, -18], "600 K": [-621, -422, -226, -47], "900 K": [-660, -461, -264, -76]}, "seebeck_coefficient_by_axis_microvolt_per_K": {"best conducting": {"300 K": [-580, -383, -190, -54], "600 K": [-662, -464, -268, -100], "900 K": [-708, -510, -313, -128]}, "second": {"300 K": [-581, -383, -190, -34], "600 K": [-648, -449, -252, -62], "900 K": [-683, -484, -286, -93]}, "third": {"300 K": [-609, -411, -214, -51], "600 K": [-675, -477, -279, -85], "900 K": [-710, -512, -313, -120]}}, "conductivity_over_relaxation_time_1e18_per_ohm_m_s": {"300 K": [0.017, 0.17, 1.7, 15], "600 K": [0.016, 0.16, 1.6, 13], "900 K": [0.014, 0.14, 1.4, 12]}, "conductivity_over_relaxation_time_by_axis_1e18_per_ohm_m_s": {"best conducting": {"300 K": [0.027, 0.27, 2.7, 23], "600 K": [0.025, 0.25, 2.5, 22], "900 K": [0.023, 0.23, 2.3, 20]}, "second": {"300 K": [0.017, 0.17, 1.7, 13], "600 K": [0.015, 0.15, 1.5, 11], "900 K": [0.012, 0.12, 1.2, 9.1]}, "third": {"300 K": [0.0065, 0.066, 0.7, 8.2], "600 K": [0.0073, 0.073, 0.75, 7.0], "900 K": [0.0069, 0.069, 0.69, 6.1]}}, "fermi_level_above_the_conduction_band_bottom_eV": {"300 K": [-0.12, -0.06, 0.02, 0.17], "600 K": [-0.28, -0.16, -0.03, 0.16], "900 K": [-0.47, -0.29, -0.1, 0.13]}, "conductivity_mass_in_electron_masses": {"300 K": [1.7, 1.7, 1.7, 1.9], "600 K": [1.8, 1.8, 1.8, 2.1], "900 K": [2.0, 2.0, 2.0, 2.4]}, "seebeck_mass_in_electron_masses": {"300 K": [2.0, 2.0, 2.0, 1.6], "600 K": [1.8, 1.8, 1.8, 1.5], "900 K": [1.7, 1.7, 1.6, 1.5]}, "highest_power_factor_over_relaxation_time_1e10_W_per_m_K2_s": {"300 K": 6.6, "600 K": 14, "900 K": 19}, "doping_at_that_power_factor_per_cm3": {"300 K": 2e+20, "600 K": 3e+20, "900 K": 5e+20}, "seebeck_coefficient_at_that_power_factor_microvolt_per_K": {"300 K": -152, "600 K": -165, "900 K": -177}, "gap_of_these_bands_eV": 6.47}, "ground_state": {"method": "r²SCAN+rVV10", "program": "dft", "energy_above_hull_meV_per_atom": 38, "magnetic_order": "none"}, "notes_on_the_results": {"notes": ["The bands are r²SCAN's, corrected by a fit to HSE06's own levels at 36 k-points. Near the edges the fit misses a point that is left out of it by about 6 meV, on average.", "The bands have a gap of 6.47 eV, against a gap of 5.42 eV in r²SCAN with spin–orbit coupling.", "Within 0.3 eV of their bottom, the conduction bands have minima at the zone-boundary point k = (0, 1, 0) (one valley) and at the zone-boundary point k = (0, 1, 0) (one valley, 0.27 eV higher). Here k is in the reciprocal axes of the conventional cell. Valleys with a barrier of under 15 meV between them count as one."]}, "run_times": {"this_property": ["r²SCAN single point (36 atoms, 30 k-points): 18 s on 4 vCPUs (AMD EPYC).", "r²SCAN single point (36 atoms, 135 k-points): 10 s on 16 vCPUs (AMD EPYC).", "r²SCAN single point with band energies, 2 runs (36 atoms, 30 k-points): 7 s (bands at 13 k-points) and 12 s (bands at 74 k-points) on 16 vCPUs (AMD EPYC).", "r²SCAN+SOC single point with band energies, 4 runs (36 atoms, 30 k-points): from 15 s (bands at 6 k-points) to 39 s (bands at 42 k-points) on 16 vCPUs, summing to 1.8 min.", "Gaussian-process model of a hybrid's correction to the bands, 3 runs: 1 to 2 s each on 4 vCPUs (AMD EPYC), summing to 4 s.", "HSE06+SOC single point with band energies, 2 runs (36 atoms, 12 k-points, light settings): 2.1 min (bands at 12 k-points) and 2.5 min (bands at 18 k-points) on 16 vCPUs.", "BoltzTraP2, band interpolation and Boltzmann transport (36 atoms, 15 bands, 94 irreducible k-points): 4 s on 4 vCPUs (AMD EPYC).", "BoltzTraP2, band interpolation and search for valleys (36 atoms, 15 bands, 94 irreducible k-points): 2 s on 4 vCPUs (AMD EPYC).", "Together these used 1.9 vCPU-hours."]}}